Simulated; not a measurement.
{"material": "amorphous SiO₂/largely crystalline HfO₂ with an oxide layer of 75% Tc and 25% Na", "family": "dipole layers between amorphous silica and largely crystalline hafnia", "design": {"dopant": "Na", "codopant": "Tc", "share": 75}, "added_cations_1e14_per_cm2": {"Na": 1.81, "Tc": 5.44}, "method": "Learned potentials made this structure. NEP89 quenched the two films, and PET-MAD relaxed them, and then, with every mass set to 25 u, melted the middle of the stack at 5000 K, held it at 3200 K for 4.5 ps, cooled it to 1400 K in 9 ps and then to 100 K, and relaxed it. r²SCAN at 500 eV (PAW, Γ point, dipole correction) then relaxed it for up to 12 steps, towards 0.12 eV/Å. Atoms tagged 0 stayed where the potentials put them, and those tagged 2 moved as one body. The undoped stacks' and crystalline oxides' values were calculated beforehand in the DFT code, with the same PAW files. A threshold shift is the vacuum step of a blank, which is the same stack with a layer of HfO₂, less this stack's. In trials with Tc alone, no chain of bonds joined the silica to the hafnia in 8 of 11 cells. The shift of such a cell is that of two separate faces with the oxide between them, and not of a bonded gate stack.", "check_against_measurements": "This method missed its check: for six elements, differences between mean shifts were 0.32 V off, where 0.25 was allowed and predicting no change gives 0.44. That supports a large change's direction, and not its size. The other quantities are unchecked. No measured shift was compared for Na. No measured shift was compared for Tc.", "limits": "There is no silicon channel, gate metal or fixed charge, and the layer was put at the interface by hand. The potentials have no explicit long-range electrostatics. PET-MAD's energies favour large dipoles more than r²SCAN's do, so it probably exaggerates differences between layers. The slab's free faces can set its gap. The melt's height is fixed by an assumed volume for each oxide, which the added thickness mostly repeats.", "note": "This is one small glass. Its step scatters from glass to glass by 0.6 to 1.2 V, depending on the layer, so only the mean of many is a prediction. A state's shares are as the DFT code divides it among the atoms, and another division would give other shares.", "zero_of_the_shifts": "The blank only adds HfO₂ to HfO₂, which should shift nothing, yet its vacuum step lies 0.26 ± 0.05 V from that of the stack with no layer, for an unknown cause. So the zero of these shifts is unsure by about that much, and those from the blank were mostly more negative than the measured ones.", "r2SCAN": {"vacuum_step_hafnia_less_silica_eV": -1.592, "slab_gap_eV": 1.231, "highest_filled_state_shares": {"O": 0.95, "Si": 0.05, "Hf": 0.0, "Tc": 0.0, "Na": 0.0}, "lowest_empty_state_shares": {"O": 0.49, "Si": 0.0, "Hf": 0.03, "Tc": 0.48, "Na": 0.0}, "threshold_shift_V": 0.316, "largest_force_left_eV_per_angstrom": 0.453, "dopants": {"Na": {"effective_coordination_number": 3.86, "oxygen_bond_angstrom": 2.363, "share_of_its_oxygens_on_Si": 0.88, "share_of_its_oxygens_on_Hf": 0.0}, "Tc": {"effective_coordination_number": 3.87, "oxygen_bond_angstrom": 1.718, "share_of_its_oxygens_on_Si": 0.04, "share_of_its_oxygens_on_Hf": 0.5}}, "Si_O_Si_bridges": 48, "oxygens_on_one_Si": 2, "O_O_bonds": 0}, "structure_from_the_learned_potentials": {"cell_angstrom": [10.5, 10.5, 31.0], "elements": "O O O O O O Si O Si Si Si O O O O O Si Si Si O O O O O O Si Si Si O O O Si O O O O Si O O O O Si O O O O Si Si O O Si Si O O Si O O O O O Si Si Si Si O O O Si O O O Si O O Hf O O Hf Hf Hf O O O Hf O O O O Hf O O O Hf O O Hf O O O O Hf O Hf O O Hf O O O O O O Hf Hf Hf O Hf Hf O O O Hf Hf O Hf O O O Hf O Hf O O O O O O O O Hf Hf O O Hf O Tc Na O Tc O Na Tc O O O O Tc O O O Tc O O O O O O O Tc O O O O O", "tags": "010001100100101110101101100111011110100001101111011100001100000110101010222211121121122122122121222111221222211122111111122211121211212121222211111111111111111111111111111111", "positions_angstrom": [[2.609, 7.785, 8.074], [6.348, 5.223, 11.567], [5.663, 5.964, 8.291], [4.306, 8.141, 6.126], [8.296, 1.01, 5.963], [7.596, 7.574, 11.904], [8.292, 0.932, 11.229], [8.242, 5.737, 7.286], [5.286, 4.387, 8.225], [9.576, 3.675, 11.387], [10.488, 8.053, 6.24], [6.395, 3.799, 7.216], [4.545, 0.94, 10.085], [2.153, 3.563, 5.506], [3.792, 4.734, 11.325], [1.213, 9.712, 9.306], [2.222, 4.095, 11.457], [8.825, 5.439, 5.8], [1.285, 8.145, 8.93], [3.838, 4.085, 7.563], [3.8, 0.319, 12.534], [1.854, 5.62, 12.304], [0.274, 1.742, 5.796], [5.27, 2.654, 11.978], [3.6, 9.116, 14.562], [6.728, 1.001, 6.293], [0.624, 3.317, 6.04], [3.978, 9.261, 13.0], [7.755, 6.572, 9.596], [7.146, 1.156, 10.144], [6.477, 1.127, 7.921], [5.817, 0.188, 9.294], [9.73, 3.444, 9.758], [6.319, 9.332, 10.224], [2.729, 2.49, 11.629], [6.797, 8.0, 7.31], [0.752, 3.324, 9.132], [1.538, 8.068, 5.722], [9.853, 0.628, 7.991], [2.889, 5.972, 6.051], [6.051, 10.086, 5.869], [1.763, 7.228, 11.883], [9.737, 0.451, 10.592], [4.785, 4.361, 5.146], [1.212, 1.789, 9.319], [1.741, 4.318, 9.891], [4.088, 1.568, 11.523], [0.249, 0.491, 9.34], [9.567, 6.902, 5.502], [8.681, 2.402, 11.943], [6.806, 9.01, 11.744], [7.634, 6.138, 11.159], [9.976, 4.324, 5.47], [4.895, 9.647, 8.191], [7.15, 6.618, 8.104], [6.222, 2.207, 5.309], [0.625, 7.469, 13.052], [1.249, 7.353, 10.348], [7.487, 4.775, 5.037], [0.604, 3.731, 7.595], [3.409, 4.463, 6.029], [5.507, 8.925, 6.872], [6.265, 3.812, 5.595], [5.25, 4.093, 11.204], [3.006, 8.229, 12.135], [0.049, 7.833, 7.892], [0.551, 3.582, 12.055], [2.859, 7.511, 6.491], [5.561, 3.695, 9.632], [9.984, 9.557, 5.891], [5.521, 8.868, 12.726], [9.77, 0.587, 6.384], [8.892, 3.698, 23.949], [1.9, 8.949, 23.956], [7.143, 10.363, 24.434], [3.643, 1.303, 25.963], [3.724, 7.227, 22.273], [3.38, 9.064, 19.538], [2.87, 1.629, 18.52], [5.394, 2.45, 25.537], [3.372, 2.994, 20.167], [3.365, 4.797, 22.275], [3.648, 8.994, 25.914], [8.889, 9.344, 21.791], [1.713, 8.586, 17.979], [1.896, 6.227, 24.146], [7.146, 6.554, 25.958], [7.558, 6.496, 19.423], [7.144, 5.113, 24.433], [1.895, 3.699, 23.952], [7.308, 1.457, 18.784], [5.398, 3.696, 23.95], [3.644, 10.362, 24.438], [6.445, 4.059, 18.286], [8.894, 8.947, 23.952], [0.149, 4.264, 19.238], [0.146, 6.553, 25.96], [5.393, 0.976, 24.148], [7.145, 1.304, 25.959], [7.118, 2.501, 16.174], [2.827, 9.301, 16.388], [1.497, 4.525, 14.598], [8.894, 2.45, 25.534], [3.646, 3.745, 25.908], [0.919, 2.322, 19.078], [1.897, 7.698, 25.538], [1.895, 0.977, 24.148], [0.144, 1.305, 25.961], [3.647, 6.552, 25.959], [8.658, 8.901, 14.85], [7.004, 9.288, 19.277], [9.481, 8.413, 17.486], [0.145, 10.364, 24.437], [3.645, 5.113, 24.432], [8.854, 6.076, 21.322], [9.155, 3.522, 17.814], [6.151, 0.629, 20.408], [0.209, 8.073, 19.228], [1.988, 7.759, 20.322], [3.66, 1.985, 22.537], [0.115, 10.315, 22.321], [5.396, 7.699, 25.534], [1.895, 2.45, 25.536], [0.144, 8.995, 25.912], [5.453, 8.081, 22.071], [1.143, 2.495, 21.742], [10.04, 7.756, 21.317], [8.895, 0.974, 24.146], [1.905, 6.367, 21.774], [5.393, 8.947, 23.949], [8.067, 3.035, 21.956], [5.055, 7.469, 19.902], [5.396, 6.225, 24.144], [7.468, 7.627, 21.795], [7.142, 8.996, 25.909], [9.324, 0.529, 16.426], [7.145, 3.747, 25.91], [4.571, 0.826, 19.176], [0.142, 3.746, 25.907], [0.145, 5.114, 24.434], [8.896, 7.699, 25.537], [8.896, 6.226, 24.146], [7.044, 10.174, 22.18], [0.295, 0.904, 20.574], [8.95, 1.433, 21.117], [0.546, 5.897, 14.166], [0.37, 2.512, 14.072], [4.689, 9.675, 21.113], [6.466, 7.677, 18.829], [6.354, 2.321, 21.336], [7.79, 2.764, 8.739], [9.698, 9.418, 16.052], [9.788, 9.785, 19.854], [3.533, 3.281, 17.279], [2.644, 0.67, 16.837], [6.336, 7.38, 17.194], [7.516, 2.873, 17.758], [7.806, 10.238, 12.232], [4.238, 8.943, 17.77], [10.016, 6.198, 19.343], [3.06, 4.973, 17.357], [9.093, 4.076, 20.569], [3.51, 5.942, 16.053], [8.888, 5.146, 11.508], [3.774, 5.627, 18.72], [0.088, 5.531, 22.398], [0.842, 9.424, 15.455], [1.321, 4.957, 17.582], [2.755, 3.173, 21.768], [1.627, 4.849, 20.461], [7.414, 4.97, 22.303], [0.537, 6.773, 15.608], [2.107, 0.129, 19.811], [9.494, 5.272, 14.025]]}, "structure_after_r2SCAN": {"cell_angstrom": [10.5, 10.5, 31.0], "elements": "O O O O O O Si O Si Si Si O O O O O Si Si Si O O O O O O Si Si Si O O O Si O O O O Si O O O O Si O O O O Si Si O O Si Si O O Si O O O O O Si Si Si Si O O O Si O O O Si O O Hf O O Hf Hf Hf O O O Hf O O O O Hf O O O Hf O O Hf O O O O Hf O Hf O O Hf O O O O O O Hf Hf Hf O Hf Hf O O O Hf Hf O Hf O O O Hf O Hf O O O O O O O O Hf Hf O O Hf O Tc Na O Tc O Na Tc O O O O Tc O O O Tc O O O O O O O Tc O O O O O", "tags": "010001100100101110101101100111011110100001101111011100001100000110101010222211121121122122122121222111221222211122111111122211121211212121222211111111111111111111111111111111", "positions_angstrom": [[2.609, 7.785, 8.074], [6.398, 5.239, 11.576], [5.663, 5.964, 8.291], [4.306, 8.141, 6.126], [8.296, 1.01, 5.963], [7.638, 7.605, 11.88], [8.327, 0.98, 11.222], [8.242, 5.737, 7.286], [5.286, 4.387, 8.225], [9.624, 3.711, 11.426], [10.488, 8.053, 6.24], [6.395, 3.799, 7.216], [4.581, 0.958, 10.075], [2.153, 3.563, 5.506], [3.838, 4.774, 11.307], [1.227, 9.735, 9.284], [2.262, 4.176, 11.418], [8.825, 5.439, 5.8], [1.284, 8.168, 8.903], [3.838, 4.085, 7.563], [3.792, 0.391, 12.513], [1.917, 5.711, 12.259], [0.274, 1.742, 5.796], [5.301, 2.69, 11.98], [3.638, 9.139, 14.429], [6.728, 1.001, 6.293], [0.624, 3.317, 6.04], [4.019, 9.304, 12.878], [7.773, 6.553, 9.593], [7.173, 1.196, 10.144], [6.477, 1.127, 7.921], [5.85, 0.198, 9.271], [9.768, 3.503, 9.788], [6.407, 9.351, 10.164], [2.768, 2.552, 11.66], [6.797, 8.0, 7.31], [0.769, 3.355, 9.134], [1.538, 8.068, 5.722], [9.853, 0.628, 7.991], [2.889, 5.972, 6.051], [6.051, 10.086, 5.869], [1.805, 7.314, 11.806], [9.765, 0.481, 10.587], [4.785, 4.361, 5.146], [1.224, 1.816, 9.33], [1.795, 4.349, 9.853], [4.134, 1.618, 11.49], [0.263, 0.514, 9.328], [9.567, 6.902, 5.502], [8.712, 2.441, 11.927], [6.875, 9.045, 11.691], [7.686, 6.155, 11.166], [9.976, 4.324, 5.47], [4.895, 9.647, 8.191], [7.15, 6.618, 8.104], [6.222, 2.207, 5.309], [0.719, 7.593, 12.989], [1.23, 7.362, 10.304], [7.487, 4.775, 5.037], [0.604, 3.731, 7.595], [3.409, 4.463, 6.029], [5.507, 8.925, 6.872], [6.265, 3.812, 5.595], [5.295, 4.128, 11.197], [3.076, 8.301, 11.973], [0.049, 7.833, 7.892], [0.623, 3.655, 12.046], [2.859, 7.511, 6.491], [5.581, 3.704, 9.634], [9.984, 9.557, 5.891], [5.564, 8.943, 12.637], [9.77, 0.587, 6.384], [9.272, 4.062, 23.687], [2.279, 9.313, 23.694], [7.523, 10.727, 24.172], [4.023, 1.667, 25.701], [4.119, 7.723, 21.848], [3.683, 9.269, 19.346], [3.289, 1.924, 18.219], [5.774, 2.814, 25.275], [3.751, 3.319, 19.898], [3.794, 5.178, 22.026], [4.028, 9.358, 25.652], [9.245, 9.772, 21.494], [1.946, 8.865, 17.741], [2.276, 6.591, 23.884], [7.525, 6.918, 25.697], [7.982, 6.743, 19.108], [7.524, 5.477, 24.171], [2.275, 4.064, 23.69], [7.775, 1.87, 18.428], [5.778, 4.06, 23.688], [4.024, 10.726, 24.176], [6.837, 4.448, 17.937], [9.274, 9.311, 23.691], [0.562, 4.553, 19.008], [0.526, 6.918, 25.699], [5.773, 1.34, 23.887], [7.525, 1.668, 25.697], [7.587, 2.938, 15.816], [2.958, 9.654, 16.203], [1.627, 4.576, 14.518], [9.274, 2.815, 25.272], [4.026, 4.109, 25.646], [1.326, 2.621, 18.819], [2.277, 8.062, 25.277], [2.275, 1.341, 23.886], [0.524, 1.669, 25.699], [4.026, 6.916, 25.697], [8.895, 8.707, 14.595], [7.546, 9.646, 19.156], [9.651, 8.518, 17.287], [0.525, 10.728, 24.175], [4.025, 5.477, 24.171], [9.22, 6.39, 21.071], [9.572, 3.936, 17.533], [6.576, 1.053, 20.03], [0.472, 8.346, 18.962], [2.236, 8.004, 20.042], [4.046, 2.401, 22.305], [0.51, 10.655, 22.058], [5.775, 8.063, 25.273], [2.275, 2.814, 25.275], [0.524, 9.359, 25.65], [5.89, 8.583, 21.775], [1.541, 2.816, 21.48], [10.265, 8.141, 20.992], [9.274, 1.338, 23.884], [2.326, 6.688, 21.53], [5.773, 9.312, 23.688], [8.478, 3.322, 21.72], [5.519, 7.866, 19.565], [5.775, 6.589, 23.882], [7.779, 7.942, 21.49], [7.522, 9.36, 25.647], [9.008, 0.47, 16.097], [7.525, 4.111, 25.649], [5.098, 1.422, 18.795], [0.522, 4.11, 25.646], [0.524, 5.478, 24.172], [9.275, 8.063, 25.276], [9.276, 6.59, 23.885], [7.365, 10.492, 21.952], [0.726, 1.218, 20.296], [9.287, 1.628, 20.857], [0.749, 6.014, 14.135], [1.626, 2.255, 13.715], [5.12, 10.094, 20.676], [6.995, 8.052, 18.628], [6.768, 2.686, 21.054], [7.827, 2.787, 8.73], [9.753, 9.484, 15.8], [10.252, 10.151, 19.534], [3.955, 3.591, 17.032], [2.857, 1.07, 16.506], [6.702, 7.936, 16.998], [7.938, 3.292, 17.41], [7.849, 10.269, 12.21], [4.416, 9.428, 17.559], [10.389, 6.44, 19.161], [3.473, 5.275, 17.056], [9.545, 4.324, 20.372], [3.852, 6.105, 15.652], [8.94, 5.186, 11.575], [4.231, 6.051, 18.332], [0.476, 5.954, 22.134], [0.903, 9.814, 15.312], [1.754, 5.272, 17.388], [3.14, 3.549, 21.48], [2.044, 5.135, 20.259], [7.816, 5.26, 22.043], [1.001, 6.982, 15.502], [2.592, 0.461, 19.583], [9.647, 5.553, 14.184]]}, "run_times": ["melt and quench of 2 cells with the learned potential PET-MAD, 64 runs (174 atoms): 2,402 to 5,936 s each on 4 vCPUs (AMD EPYC, Intel Xeon).", "r²SCAN relaxation, 128 runs (174 atoms): 200 to 1,229 s each on 16 vCPUs (AMD EPYC, Intel Xeon).", "HSE06 single point, 3 runs (174 atoms): 1,116 to 1,695 s each on 16 vCPUs (Intel Xeon)."]}